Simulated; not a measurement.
{"formula": "Ti2CoPt2CuAl2", "space_group": "P-4m2", "property": "orbital make-up of the electronic states", "method": {"name": "r²SCAN, with Löwdin's projections of the states", "program": "our DFT code", "known_error": "In our tests on 61 crystals, our DFT code and VASP agreed within 0.05 eV on a centre and 1 point on a share nine times in ten, but another choice of orbitals often changes a share by 10 to 60% of itself, and typically moves a centre by 0.1 eV, or by 0.3 for an early metal's d and 0.7 for a metal's p."}, "notes": ["Our DFT code projects the states on free atoms' orbitals, made orthogonal by Löwdin's method, and our own script averages over energy, so counts and shares are approximate.", "A shell's centre is the mean energy of the middle 80% of its filled states, over all its element's atoms, and its marks are the means around their 10% and 90% points. Its count includes its share of the bonds, so a formally empty shell has one too.", "Energies are from the Fermi level, and states are counted down to −12 eV, or −17 for Ti 3d and Al 3p. A shell may have gaps between its marks, so its centre is a mean and needn't be a level. Weight in a distant band can pull a mark far out, and the centre too.", "Densities of states are of both spins, and are converged to about 5%, except beside narrow peaks and in dips. Those at the Fermi level are averaged over about 0.1 eV, so beside a steep edge they take in its tail.", "The rest of the states lies in shells that aren't named, such as most elements' outer s, or in no orbital, as between the atoms. Most metals' empty p shells aren't projected on, so their neighbours' counts and shares take in part of that weight.", "These states are calculated without spin–orbit coupling, which would split Pt 5d.", "The remaining notes are on the crystal's structure and ground state.", "r²SCAN can give a metal moments that are too large, or that the real one lacks, and can choose the wrong order."], "caution": "The crystal's structure or ground state is in some doubt; see the notes after the results.", "values": {"filled_shells": {"Ti 3d": {"electrons_per_atom": 2.9, "centre_eV": -2.6, "lower_mark_eV": -5.8, "upper_mark_eV": -0.4}, "Co 3d": {"electrons_per_atom": 7.8, "centre_eV": -2.55, "lower_mark_eV": -4.4, "upper_mark_eV": -1.3}, "Pt 5d": {"electrons_per_atom": 8.9, "centre_eV": -4.65, "lower_mark_eV": -6.0, "upper_mark_eV": -2.6}, "Cu 3d": {"electrons_per_atom": 9.7, "centre_eV": -3.45, "lower_mark_eV": -4.7, "upper_mark_eV": -2.3}, "Al 3p": {"electrons_per_atom": 2.7, "centre_eV": -3.9, "lower_mark_eV": -6.9, "upper_mark_eV": -0.9}}, "states_at_the_fermi_level_per_eV_per_atom": 0.23, "mean_states_per_eV_per_atom_in_ranges_from_the_fermi_level": {"−1.5 to 0 eV": 0.48, "−0.3 to 0 eV": 0.35, "0 to 0.3 eV": 0.19, "0 to 1.5 eV": 0.87}, "shares_at_the_fermi_level_percent": {"Ti 3d": 48, "Pt 5d": 16, "Al 3p": 13, "Co 3d": 7, "Cu 3d": 5, "the rest": 11}, "states_at_the_fermi_level_per_eV_per_atom_of_its_element": {"Ti 3d": 0.45, "Co 3d": 0.13, "Pt 5d": 0.15, "Cu 3d": 0.099, "Al 3p": 0.12}}, "structure": {"cell": {"a": 4.323, "c": 6.046}, "sites": [["Ti", "2g", 0, 0.5, 0.248], ["Co", "1a", 0, 0, 0], ["Pt", "1b", 0.5, 0.5, 0], ["Pt", "1d", 0, 0, 0.5], ["Cu", "1c", 0.5, 0.5, 0.5], ["Al", "2g", 0, 0.5, 0.7507]], "relaxed_in": "r²SCAN", "starting_structure": "a calculated one from the Open Quantum Materials Database"}, "ground_state": {"method": "r²SCAN", "program": "our DFT code", "energy_above_hull_meV_per_atom": 0, "magnetic_order": "antiferromagnetic", "kind_of_order_is_decided_in_this_method": false}, "notes_on_the_results": {"notes": ["Within 1.5 eV of the Fermi level the density of states, per eV and atom and averaged over about 0.1 eV, is highest (1.72) at +1.25 eV. Within 1.5 eV of the Fermi level it is lowest (0.19) at +0.15 eV.", "The remaining notes are on the crystal's structure and ground state.", "The magnetic order is undecided, since the lowest states are too close to rank with confidence."]}, "run_times": {"this_property": ["Our DFT code, r²SCAN single point with density of states (16 atoms, 192 k-points, 1,320-point k-mesh for the density of states, spin-polarised): 1.9 min on 16 vCPUs (AMD EPYC)."]}}